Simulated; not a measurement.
{"material": "ZrAg on c-BN(110)", "family": "contacts to nitride semiconductors", "design": {"semiconductor": "c-BN", "face": "(110)", "contact": "ZrAg"}, "name": "ZrAg on c-BN(110)", "semiconductor": "c-BN", "semiconductor_face": "(110)", "contact": "ZrAg", "contact_structure": "relaxed from COD 1509569", "contact_space_group": "P4/nmm", "spin": "none, so any magnetic order is left out", "terminating_element": null, "segregated_element": null, "method": "Periodic cells of alternating semiconductor and contact, each with two interfaces and its own orientation of the contact, which takes the strain. The learned potential PET-MAD chose each cell's endings and arrangement. Our DFT code then relaxed all but the semiconductor's middle in r²SCAN (PAW, 480 eV). A barrier joins r²SCAN's Fermi level to the bulk's HSE06 band edges through the electrostatic potential in that middle, with spin–orbit coupling in the valence edge. It and the interface energy are means of the cell's two interfaces. The interface energy is against the bulk semiconductor and the strained contact, whose strain energy is the learned potential's, at the chemical potentials given, which are in the middle of any range that is left free, and against the pure element for any added atoms. That with no reservoir has each cell at the potentials that favour it least, of those that the two crystals allow. A relaxation has settled once its forces are under 0.12 eV/Å and the next step promises under 0.03 eV, or once they are under 0.35 eV/Å and two steps have gained under 0.03 eV.", "check_against_measurements": {"summary": "This method failed its comparison with measurements on such contacts. Against published electron barriers of 13 contacts on GaN and AlN, it was 1.16 eV off (root mean square), though studies of n-type and p-type layers differ by more than that among themselves. Within one study, the difference between two contacts was 1.00 eV off, which is worse than the 0.42 eV of predicting none. AlGaN₂, BN, most compounds and interface energies are unchecked. That comparison came before the search was made to favour stoichiometric faces, and a rerun of most of its cases was still worse than predicting none. The calculated gaps of GaN and AlN are 3.15 and 5.61 eV, against a measured 3.43 (Liu et al., MRS Proceedings) and 6.02 (Physical Review B 82, 075208, 2010). So these values are this method's, and aren't known to be a real contact's.", "properties": {}}, "notes": ["with one cell, the barrier is that of the arrangement found, and another search could give a different one", "every interface is clean and at 0 K; the search lets the outer 3 to 4 Å of each crystal mix, which for a reactive metal can take up most or all of the contact, as that may be only 11 Å thick", "the search is short and can miss the lowest arrangement, and the barriers have no image lowering or band bending", "the k-mesh is shifted to leave out the zone's centre, so states at a band's very edge aren't sampled; a negative barrier means that the Fermi level lies in the band, and its size is rough", "VASP supplied the band edges' small steps from the k-mesh to the true extrema, and the spin–orbit shift", "in choosing the cells, any more or less N than a stoichiometric face has was priced at whichever end of the semiconductor's range of chemical potentials favours it least"], "electron_barrier_eV": 3.13, "hole_barrier_eV": 2.65, "hse06_band_gap_eV": 5.78, "interface_energy_J_per_m2": 2.4, "interface_energy_with_no_reservoir_J_per_m2": 2.68, "values_are": "means over the cells", "cells_without_a_result": 0, "barrier_standard_error_eV": 0.27, "barrier_standard_error_is": "from the 0.27 eV by which such a contact's cells usually scatter", "chemical_potentials_against_the_elements_eV": {"B": -1.32, "N": -1.32, "Zr": -0.13, "Ag": -0.13}, "cells": [{"contact_face": "(001)", "contact_strains_percent": [3.9, -2.0], "area_angstrom2": 36.9, "formula": "Ag12B57N58Zr12", "electron_barrier_eV": 3.13, "hole_barrier_eV": 2.65, "interface_energy_J_per_m2": 2.4, "rough_electron_barriers_at_the_semiconductors_upper_and_lower_faces_from_the_field_in_its_middle_eV": [3.36, 2.9], "k_mesh": [6, 4, 1], "largest_force_eV_per_angstrom": 0.325, "relaxation_settled": true, "thickest_mixed_layer_angstrom": 0.0, "contact_atoms": 24, "contact_atoms_over_3.6_angstrom_from_the_semiconductors": 13, "structure_from_the_learned_potential": {"lattice_angstrom": [[-5.11, 0.0, 0.0], [-2.555, -7.227, 0.0], [2.383, 0.045, 31.892]], "species": ["Ag", "Ag", "Ag", "Ag", "Ag", "Ag", "Zr", "Zr", "Zr", "N", "N", "N", "N", "B", "B", "B", "B", "B", "N", "N", "N", "N", "B", "B", "N", "N", "B", "B", "N", "N", "B", "B", "B", "B", "N", "N", "N", "N", "B", "B", "B", "N", "B", "B", "N", "N", "B", "N", "N", "N", "N", "N", "B", "B", "B", "B", "N", "N", "N", "N", "B", "B", "B", "B", "N", "N", "N", "N", "B", "B", "B", "B", "N", "N", "N", "N", "B", "B", "B", "B", "N", "N", "N", "N", "B", "B", "B", "B", "N", "N", "N", "N", "B", "B", "B", "B", "N", "B", "B", "N", "N", "B", "B", "N", "N", "N", "B", "B", "N", "B", "B", "N", "N", "B", "B", "N", "B", "B", "N", "N", "B", "B", "N", "N", "Zr", "Zr", "Zr", "Ag", "Ag", "Ag", "Ag", "Ag", "Ag", "Zr", "Zr", "Zr", "Zr", "Zr", "Zr"], "cartesian_positions_angstrom": [[-3.756, -3.377, -14.43], [-1.256, -0.968, -14.426], [-2.502, -5.786, -13.405], [-5.114, -5.766, -13.483], [-3.827, -1.186, -12.769], [-1.256, -3.143, -12.706], [-1.28, -0.352, -11.519], [-3.824, -4.069, -11.449], [-6.383, -5.887, -10.406], [-2.634, -4.482, -9.63], [-5.034, -4.48, -9.631], [-2.546, -0.898, -9.583], [-5.117, -0.902, -9.586], [-3.836, -5.37, -9.465], [-3.83, -1.642, -9.426], [-1.277, -1.679, -9.406], [-2.553, -3.63, -8.355], [-5.112, -3.632, -8.359], [-1.278, -2.732, -8.344], [-3.835, -2.695, -8.339], [-3.835, -6.343, -8.27], [-6.392, -6.401, -8.237], [-2.557, -7.217, -8.222], [-5.115, -7.212, -8.217], [-2.558, -4.517, -7.044], [-5.111, -4.518, -7.044], [-6.391, -5.427, -7.029], [-3.831, -5.411, -6.996], [-2.548, -0.927, -7.0], [-5.132, -0.925, -6.998], [-1.283, -1.826, -6.982], [-3.838, -1.811, -6.993], [-2.555, -3.625, -5.749], [-5.114, -3.622, -5.749], [-1.281, -2.73, -5.75], [-3.836, -2.72, -5.748], [-3.833, -6.327, -5.735], [-6.39, -6.324, -5.732], [-2.553, -7.224, -5.718], [-5.114, -7.225, -5.716], [-3.835, -1.815, -4.454], [-5.112, -4.51, -4.475], [-6.386, -5.416, -4.46], [-1.279, -1.814, -4.462], [-5.111, -0.909, -4.466], [-2.554, -4.514, -4.472], [-3.834, -5.412, -4.457], [-2.561, -0.91, -4.463], [-6.387, -6.323, -3.194], [-3.832, -6.323, -3.194], [-3.832, -2.71, -3.194], [-1.278, -2.71, -3.194], [-5.11, -3.613, -3.194], [-2.555, -3.613, -3.194], [-2.555, 0.0, -3.194], [0.0, 0.0, -3.194], [-5.11, -4.517, -1.916], [-2.555, -4.517, -1.916], [-2.555, -0.903, -1.916], [-5.11, -0.903, -1.916], [-3.832, -1.807, -1.916], [-1.278, -1.807, -1.916], [-3.832, -5.42, -1.916], [-6.387, -5.42, -1.916], [-3.832, -2.71, -0.639], [-1.278, -2.71, -0.639], [-3.832, -6.323, -0.639], [-6.387, -6.323, -0.639], [-2.555, 0.0, -0.639], [0.0, 0.0, -0.639], [-2.555, -3.613, -0.639], [-5.11, -3.613, -0.639], [-2.555, -0.903, 0.639], [-5.11, -0.903, 0.639], [-2.555, -4.517, 0.639], [-5.11, -4.517, 0.639], [-3.832, -5.42, 0.639], [-6.387, -5.42, 0.639], [-1.278, -1.807, 0.639], [-3.832, -1.807, 0.639], [-3.832, -6.323, 1.916], [-6.387, -6.323, 1.916], [-1.278, -2.71, 1.916], [-3.832, -2.71, 1.916], [-2.555, -3.613, 1.916], [-5.11, -3.613, 1.916], [0.0, 0.0, 1.916], [-2.555, 0.0, 1.916], [-2.555, -4.517, 3.194], [-5.11, -4.517, 3.194], [-5.11, -0.903, 3.194], [-2.555, -0.903, 3.194], [-1.278, -1.807, 3.194], [-3.832, -1.807, 3.194], [-6.387, -5.42, 3.194], [-3.832, -5.42, 3.194], [-6.383, -6.307, 4.46], [-5.111, -7.223, 4.456], [-2.546, -7.22, 4.454], [-3.83, -2.722, 4.466], [-1.278, -2.727, 4.469], [-5.105, -3.618, 4.468], [-2.556, -3.618, 4.462], [-3.83, -6.321, 4.481], [-2.552, -0.937, 5.712], [-5.106, -0.933, 5.709], [-3.831, -1.811, 5.711], [-3.831, -5.412, 5.715], [-5.091, -4.512, 5.772], [-6.383, -5.404, 5.754], [-1.27, -1.836, 5.752], [-2.569, -4.513, 5.766], [-6.387, -6.347, 6.937], [-2.658, -0.053, 6.97], [-5.002, -0.062, 6.977], [-1.269, -2.682, 7.057], [-5.124, -3.564, 7.071], [-2.524, -3.565, 7.067], [-3.827, -2.636, 7.073], [-3.829, -6.501, 7.117], [-3.827, -1.346, 8.11], [-3.828, -5.432, 8.236], [-5.021, -4.495, 8.291], [-2.628, -4.502, 8.285], [-1.288, -1.019, 8.878], [-6.382, -5.786, 9.132], [-3.815, -3.262, 9.587], [-3.822, -5.945, 10.887], [-4.142, -0.829, 10.974], [-1.251, -3.263, 11.025], [-6.407, -5.678, 12.364], [-1.579, -0.961, 12.403], [-3.848, -3.355, 12.461], [-4.004, -0.961, 14.018], [-3.9, -5.757, 13.929], [-1.352, -3.298, 14.081], [-6.465, -5.75, 15.814], [-3.921, -3.453, 16.011], [-1.419, -0.807, 15.994]]}, "structure_relaxed_in_r2scan": {"lattice_angstrom": [[-5.11, 0.0, 0.0], [-2.555, -7.227, 0.0], [2.389, -0.026, 31.887]], "species": ["Ag", "Ag", "Ag", "Ag", "Ag", "Ag", "Zr", "Zr", "Zr", "N", "N", "N", "N", "B", "B", "B", "B", "B", "N", "N", "N", "N", "B", "B", "N", "N", "B", "B", "N", "N", "B", "B", "B", "B", "N", "N", "N", "N", "B", "B", "B", "N", "B", "B", "N", "N", "B", "N", "N", "N", "N", "N", "B", "B", "B", "B", "N", "N", "N", "N", "B", "B", "B", "B", "N", "N", "N", "N", "B", "B", "B", "B", "N", "N", "N", "N", "B", "B", "B", "B", "N", "N", "N", "N", "B", "B", "B", "B", "N", "N", "N", "N", "B", "B", "B", "B", "N", "B", "B", "N", "N", "B", "B", "N", "N", "N", "B", "B", "N", "B", "B", "N", "N", "B", "B", "N", "B", "B", "N", "N", "B", "B", "N", "N", "Zr", "Zr", "Zr", "Ag", "Ag", "Ag", "Ag", "Ag", "Ag", "Zr", "Zr", "Zr", "Zr", "Zr", "Zr"], "cartesian_positions_angstrom": [[-3.763, -3.35, -14.407], [-1.247, -0.974, -14.422], [-2.507, -5.759, -13.365], [-5.125, -5.759, -13.454], [-3.822, -1.161, -12.744], [-1.256, -3.15, -12.695], [-1.272, -0.41, -11.548], [-3.822, -3.95, -11.449], [-6.375, -5.841, -10.383], [-2.64, -4.459, -9.629], [-5.018, -4.455, -9.624], [-2.542, -0.9, -9.576], [-5.119, -0.912, -9.585], [-3.831, -5.39, -9.512], [-3.828, -1.671, -9.464], [-1.278, -1.658, -9.358], [-2.572, -3.616, -8.37], [-5.098, -3.619, -8.366], [-1.278, -2.729, -8.343], [-3.838, -2.682, -8.322], [-3.832, -6.33, -8.28], [-6.392, -6.388, -8.24], [-2.555, -7.21, -8.235], [-5.114, -7.202, -8.234], [-2.557, -4.508, -7.048], [-5.114, -4.507, -7.048], [-6.388, -5.413, -7.043], [-3.838, -5.398, -7.015], [-2.546, -0.916, -6.999], [-5.126, -0.921, -7.0], [-1.282, -1.82, -6.985], [-3.835, -1.805, -7.001], [-2.553, -3.621, -5.754], [-5.117, -3.625, -5.752], [-1.28, -2.727, -5.748], [-3.834, -2.723, -5.75], [-3.832, -6.321, -5.745], [-6.386, -6.316, -5.738], [-2.552, -7.221, -5.728], [-5.11, -7.222, -5.724], [-3.832, -1.812, -4.465], [-5.112, -4.52, -4.468], [-6.386, -5.419, -4.465], [-1.276, -1.815, -4.47], [-5.11, -0.911, -4.465], [-2.552, -4.519, -4.476], [-3.832, -5.416, -4.47], [-2.552, -0.912, -4.465], [-6.387, -6.323, -3.194], [-3.832, -6.323, -3.194], [-3.832, -2.71, -3.194], [-1.278, -2.71, -3.194], [-5.11, -3.613, -3.194], [-2.555, -3.613, -3.194], [-2.555, 0.0, -3.194], [0.0, 0.0, -3.194], [-5.11, -4.517, -1.916], [-2.555, -4.517, -1.916], [-2.555, -0.903, -1.916], [-5.11, -0.903, -1.916], [-3.832, -1.807, -1.916], [-1.278, -1.807, -1.916], [-3.832, -5.42, -1.916], [-6.387, -5.42, -1.916], [-3.832, -2.71, -0.639], [-1.278, -2.71, -0.639], [-3.832, -6.323, -0.639], [-6.387, -6.323, -0.639], [-2.555, 0.0, -0.639], [0.0, 0.0, -0.639], [-2.555, -3.613, -0.639], [-5.11, -3.613, -0.639], [-2.555, -0.903, 0.639], [-5.11, -0.903, 0.639], [-2.555, -4.517, 0.639], [-5.11, -4.517, 0.639], [-3.832, -5.42, 0.639], [-6.387, -5.42, 0.639], [-1.278, -1.807, 0.639], [-3.832, -1.807, 0.639], [-3.832, -6.323, 1.916], [-6.387, -6.323, 1.916], [-1.278, -2.71, 1.916], [-3.832, -2.71, 1.916], [-2.555, -3.613, 1.916], [-5.11, -3.613, 1.916], [0.0, 0.0, 1.916], [-2.555, 0.0, 1.916], [-2.555, -4.517, 3.194], [-5.11, -4.517, 3.194], [-5.11, -0.903, 3.194], [-2.555, -0.903, 3.194], [-1.278, -1.807, 3.194], [-3.832, -1.807, 3.194], [-6.387, -5.42, 3.194], [-3.832, -5.42, 3.194], [-6.388, -6.318, 4.464], [-5.114, -7.227, 4.466], [-2.55, -7.228, 4.465], [-3.836, -2.723, 4.465], [-1.278, -2.727, 4.465], [-5.11, -3.621, 4.474], [-2.559, -3.619, 4.474], [-3.831, -6.327, 4.48], [-2.562, -0.931, 5.722], [-5.104, -0.927, 5.724], [-3.833, -1.816, 5.718], [-3.833, -5.402, 5.725], [-5.099, -4.51, 5.764], [-6.389, -5.391, 5.758], [-1.277, -1.836, 5.772], [-2.568, -4.509, 5.763], [-6.392, -6.331, 6.939], [-2.654, -0.026, 6.959], [-5.017, -0.029, 6.967], [-1.274, -2.677, 7.074], [-5.13, -3.561, 7.079], [-2.53, -3.56, 7.074], [-3.832, -2.619, 7.062], [-3.833, -6.472, 7.104], [-3.828, -1.381, 8.149], [-3.835, -5.43, 8.249], [-5.018, -4.49, 8.29], [-2.641, -4.5, 8.277], [-1.29, -1.066, 8.896], [-6.388, -5.828, 9.081], [-3.81, -3.286, 9.63], [-3.844, -5.984, 10.863], [-4.102, -0.869, 11.051], [-1.253, -3.348, 11.035], [-6.413, -5.731, 12.43], [-1.527, -1.008, 12.421], [-3.869, -3.425, 12.51], [-3.977, -1.021, 14.081], [-3.908, -5.816, 13.975], [-1.356, -3.359, 14.119], [-6.47, -5.808, 15.846], [-3.927, -3.507, 16.023], [-1.402, -0.86, 16.013]]}}], "notes_on_the_results": {"notes": ["the search could add or remove atoms at the chemical potentials given, as if from a reservoir, and the interface energy includes what that gained; had the two crystals been their only source, with pure elements left over, the same cells would give 2.68 J/m², or less if those elements reacted in turn"]}, "run_times": ["structure search with the learned potential PET-MAD (139 atoms): 475 s on 16 vCPUs (Intel Xeon).", "r²SCAN relaxation in our DFT code (139 atoms): 190 s on 16 vCPUs (Intel Xeon).", "r²SCAN single point in our DFT code (139 atoms): 390 s on 16 vCPUs (Intel Xeon)."]}